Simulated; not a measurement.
{"formula": "LiMgBr3", "space_group": "C2/m", "property": "relaxed structure and formation energy", "method": {"name": "r²SCAN+rVV10", "program": "dft"}, "notes": ["A learned potential took the relaxation's first steps, and DFT finished it. No distortion of lower symmetry was looked for, except any that an order of spins or orbitals brings, so the crystal may be unstable against one.", "The hull is built from a list of measured and predicted phases of these elements, in the same method. Most of those were relaxed by a learned potential and then loosely by DFT, which in a few left the potential's cell as it was.", "A label such as Br1 counts that element's sites, in the structure's order.", "The formation energy is relative to bcc Li, hcp Mg and solid Br₂.", "The gap of a halide in r²SCAN+rVV10 is typically 25 to 35% too narrow, by our tests."], "structure": {"cell": {"a": 6.655, "b": 11.585, "c": 6.669, "beta": 109.71}, "sites": [["Li", "4g", 0, 0.1657, 0], ["Mg", "4h", 0, 0.3347, 0.5], ["Br", "4i", 0.2609, 0, 0.2558], ["Br", "8j", 0.2475, 0.3236, 0.2546]], "relaxed_in": "r²SCAN+rVV10", "before_relaxation": {"source": "a calculated one from the Alexandria database", "space_group": "C2/m", "cell": {"a": 6.768, "b": 11.934, "c": 6.788, "beta": 110.15}, "sites": [["Li", "4g", 0, 0.1646, 0], ["Mg", "4h", 0, 0.3362, 0.5], ["Br", "4i", 0.2634, 0, 0.259], ["Br", "8j", 0.2454, 0.3178, 0.2553]]}}, "values": {"formation_energy_eV_per_atom": -1.692, "energy_above_hull_meV_per_atom": 30, "cohesive_energy_eV_per_atom": 3.27, "band_gap_eV": 5.14, "gap_is_direct": true, "least_direct_gap_eV": 5.14, "density_g_per_cm3": 3.72, "volume_Å3_per_atom": 24.2, "magnetic_order": "none", "dimensions_of_bonding": 3, "is_polar": false, "nearest_neighbours_Å": {"Mg–Br": 2.65, "Li–Br": 2.66}, "neighbours": {"Li": "6 Br (2 at 2.66, 2 at 2.76 and 2 at 2.77 Å) [LiBr₆ octahedron]", "Mg": "6 Br (2 at 2.65, 2 at 2.67 and 2 at 2.69 Å) [MgBr₆ octahedron]", "Br1": "2 Mg at 2.67 Å and 2 Li at 2.76 Å", "Br2": "2 Mg at 2.65 and 2.69 Å and 2 Li at 2.66 and 2.77 Å"}, "shortest_distances_of_other_pairs_Å": {"Mg–Mg": 3.83, "Li–Mg": 3.83, "Li–Li": 3.84}, "lowest_mixture_of_other_formulas": [{"formula": "Li2MgBr4", "space_group": "Cmmm", "share_of_atoms": 0.7, "formation_energy_eV_per_atom": -1.727, "structure_is_from": "the Materials Project"}, {"formula": "MgBr2", "space_group": "P-3m1", "share_of_atoms": 0.3, "formation_energy_eV_per_atom": -1.71, "structure_is_from": "the Materials Project"}], "energy_above_that_mixture_meV_per_atom": 30}, "notes_on_the_results": {"notes": ["Through its 6 Br, Li shares edges with 3 Li and 4 Mg, and corners with 4 Mg. Through its 6 Br, Mg shares edges with 4 Li and 3 Mg, and corners with 4 Li.", "Another structure of this formula, one built by analogy with a form of CsMgBr₃, in space group P6_3/mmc, lies 251 meV per atom above the crystal.", "No moments survive from a start with parallel spins.", "The band gap is direct, at Γ. The valence bands are as high at the zone-boundary point k = (0, 1, 0), to within 0.01 eV. Here k is in the reciprocal axes of the conventional cell."], "on_the_method": {"known_error": "On compounds with a large volume per atom in our tests, it missed measured formation enthalpies by 0.06 eV per atom and volumes by 1.7% on average. Its competing phases and elements may have used any of our builds. Put on one zero, their energies agreed within 0.13 meV per atom in nine of ten, but about one magnetic run in fifty ended in another state."}}, "run_times": {"relaxation_and_ground_state": ["The learned potential PET-MAD, first guess at the structure, which DFT may not use (10 atoms): 14 s on 4 vCPUs (AMD EPYC).", "r²SCAN+rVV10 single point (10 atoms, 36 k-points, spin-polarised): 20 s on 4 vCPUs (Intel Xeon).", "r²SCAN+rVV10 single point (10 atoms, 180 k-points): 3 s on 16 vCPUs (AMD EPYC).", "r²SCAN+rVV10 relaxation (10 atoms, 36 k-points, 5 steps): 10 s on 16 vCPUs (Intel Xeon).", "r²SCAN+rVV10 single point with band energies (10 atoms, 36 k-points, bands at 97 k-points): 11 s on 16 vCPUs (Intel Xeon).", "r²SCAN+rVV10 single point with band energies (10 atoms, 36 k-points, bands at 33 k-points): 6 s on 4 vCPUs (Intel Xeon).", "Together these used 9.1 vCPU-minutes."]}}